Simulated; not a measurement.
{"formula": "RbAg3Cd(CN)6", "space_group": "P312", "property": "infrared spectrum", "method": {"name": "r²SCAN, from the harmonic vibrations at Γ and the Born charges", "program": "dft", "known_error": "In our tests of r²SCAN on 200 measured infrared and Raman lines of 41 crystals, half of the frequencies were within 1.6% and nine in ten within 7%, soft ones worst, but no intensity was compared with a measurement."}, "notes": ["By symmetry, the optical modes are 7A1, seen in Raman spectra alone; 9A2, seen in infrared spectra alone; and 16E, seen in both Raman and infrared spectra.", "Only a few kinds of bond are examined in naming a mode's motion, so it may also stretch others.", "The lines are at their harmonic, transverse frequencies. Stability away from Γ wasn't calculated. Intensities are areas, averaged over directions and for a mole of the formula as it's written. A relative one has the largest as 100, and is null where symmetry forbids the line. Brackets give the direction of the field that is absorbed. Only the main shares of the kinetic energy are given.", "The remaining notes are on the crystal's structure and ground state.", "The gap in r²SCAN is typically 20 to 30% too narrow, by our tests."], "structure": {"cell": {"a": 7.054, "c": 8.305}, "sites": [["Rb", "1a", 0, 0, 0], ["Ag", "3k", 0.8179, 0.1821, 0.5], ["Cd", "1c", "1/3", "2/3", 0], ["C", "6l", 0.3496, 0.0219, 0.7085], ["N", "6l", 0.0708, 0.4073, 0.8271]], "relaxed_in": "r²SCAN", "starting_structure": "a calculated one from the Materials Project"}, "values": {"infrared_active_lines": 25, "strongest_line_cm-1": 2209, "its_intensity_km_per_mol": 735, "total_intensity_km_per_mol": 2035, "highest_polar_longitudinal_frequency_cm-1": 2218, "lines": [{"frequency_cm-1": 30, "symmetry": "A2 (∥ c)", "relative_intensity": 0, "raman_active": false, "kinetic_energy": "Ag 51%, Rb 18%"}, {"frequency_cm-1": 36, "symmetry": "E (⊥ c)", "relative_intensity": 0, "raman_active": true, "kinetic_energy": "Ag 88%"}, {"frequency_cm-1": 41, "symmetry": "E (⊥ c)", "relative_intensity": 0, "raman_active": true, "kinetic_energy": "Ag 65%, Cd 21%"}, {"frequency_cm-1": 43, "symmetry": "A2 (∥ c)", "relative_intensity": 0, "raman_active": false, "kinetic_energy": "Ag 38%, Rb 33%, N 19%"}, {"frequency_cm-1": 49, "symmetry": "A1", "relative_intensity": null, "raman_active": true, "kinetic_energy": "Ag 95%"}, {"frequency_cm-1": 67, "symmetry": "E (⊥ c)", "relative_intensity": 0, "raman_active": true, "kinetic_energy": "Rb 51%, N 22%, Ag 15%"}, {"frequency_cm-1": 93, "symmetry": "E (⊥ c)", "relative_intensity": 0, "raman_active": true, "kinetic_energy": "N 47%, C 22%, Rb 19%", "motion": "shifts CN groups"}, {"frequency_cm-1": 98, "symmetry": "A2 (∥ c)", "relative_intensity": 1, "raman_active": false, "kinetic_energy": "N 43%, Rb 23%, Cd 16%", "motion": "shifts CN groups"}, {"frequency_cm-1": 112, "symmetry": "E (⊥ c)", "relative_intensity": 5, "raman_active": true, "kinetic_energy": "N 46%, Ag 26%, C 17%", "motion": "shifts CN groups"}, {"frequency_cm-1": 128, "symmetry": "A1", "relative_intensity": null, "raman_active": true, "kinetic_energy": "N 77%, C 21%", "motion": "shifts CN groups"}, {"frequency_cm-1": 141, "symmetry": "E (⊥ c)", "relative_intensity": 31, "raman_active": true, "kinetic_energy": "N 40%, Cd 32%, C 19%", "motion": "shifts CN groups"}, {"frequency_cm-1": 144, "symmetry": "A2 (∥ c)", "relative_intensity": 22, "raman_active": false, "kinetic_energy": "Cd 48%, Ag 21%"}, {"frequency_cm-1": 163, "symmetry": "E (⊥ c)", "relative_intensity": 24, "raman_active": true, "kinetic_energy": "N 53%, C 35%", "motion": "shifts CN groups"}, {"frequency_cm-1": 176, "symmetry": "E (⊥ c)", "relative_intensity": 7, "raman_active": true, "kinetic_energy": "N 57%, C 17%", "motion": "shifts CN groups"}, {"frequency_cm-1": 180, "symmetry": "A1", "relative_intensity": null, "raman_active": true, "kinetic_energy": "C 52%, N 47%", "motion": "shifts CN groups"}, {"frequency_cm-1": 203, "symmetry": "A2 (∥ c)", "relative_intensity": 2, "raman_active": false, "kinetic_energy": "N 50%, C 26%", "motion": "shifts CN groups"}, {"frequency_cm-1": 267, "symmetry": "E (⊥ c)", "relative_intensity": 0, "raman_active": true, "kinetic_energy": "C 67%, N 33%", "motion": "turns CN groups"}, {"frequency_cm-1": 269, "symmetry": "A2 (∥ c)", "relative_intensity": 0, "raman_active": false, "kinetic_energy": "C 72%, N 28%", "motion": "turns CN groups"}, {"frequency_cm-1": 283, "symmetry": "E (⊥ c)", "relative_intensity": 0, "raman_active": true, "kinetic_energy": "C 52%, N 48%", "motion": "turns CN groups"}, {"frequency_cm-1": 295, "symmetry": "A1", "relative_intensity": null, "raman_active": true, "kinetic_energy": "N 55%, C 44%", "motion": "turns CN groups"}, {"frequency_cm-1": 310, "symmetry": "E (⊥ c)", "relative_intensity": 5, "raman_active": true, "kinetic_energy": "C 71%, N 25%", "motion": "turns CN groups"}, {"frequency_cm-1": 332, "symmetry": "A2 (∥ c)", "relative_intensity": 0, "raman_active": false, "kinetic_energy": "C 65%, N 31%", "motion": "turns CN groups"}, {"frequency_cm-1": 338, "symmetry": "E (⊥ c)", "relative_intensity": 0, "raman_active": true, "kinetic_energy": "C 78%, N 19%", "motion": "turns CN groups"}, {"frequency_cm-1": 340, "symmetry": "A1", "relative_intensity": null, "raman_active": true, "kinetic_energy": "C 79%, N 18%", "motion": "turns CN groups"}, {"frequency_cm-1": 381, "symmetry": "E (⊥ c)", "relative_intensity": 0, "raman_active": true, "kinetic_energy": "N 55%, C 45%", "motion": "shifts CN groups"}, {"frequency_cm-1": 427, "symmetry": "A2 (∥ c)", "relative_intensity": 20, "raman_active": false, "kinetic_energy": "N 44%, C 33%, Ag 21%", "motion": "shifts CN groups"}, {"frequency_cm-1": 429, "symmetry": "E (⊥ c)", "relative_intensity": 9, "raman_active": true, "kinetic_energy": "N 44%, C 34%, Ag 21%", "motion": "shifts CN groups"}, {"frequency_cm-1": 440, "symmetry": "A1", "relative_intensity": null, "raman_active": true, "kinetic_energy": "N 57%, C 43%", "motion": "shifts CN groups"}, {"frequency_cm-1": 2209, "symmetry": "E (⊥ c)", "relative_intensity": 42, "raman_active": true, "kinetic_energy": "C 55%, N 45%", "motion": "stretches C–N"}, {"frequency_cm-1": 2209, "symmetry": "A2 (∥ c)", "relative_intensity": 100, "raman_active": false, "kinetic_energy": "C 55%, N 45%", "motion": "stretches C–N"}, {"frequency_cm-1": 2218, "symmetry": "E (⊥ c)", "relative_intensity": 5, "raman_active": true, "kinetic_energy": "C 56%, N 44%", "motion": "stretches C–N"}, {"frequency_cm-1": 2225, "symmetry": "A1", "relative_intensity": null, "raman_active": true, "kinetic_energy": "C 55%, N 45%", "motion": "stretches C–N"}]}, "ground_state": {"method": "r²SCAN", "program": "dft", "energy_above_hull_meV_per_atom": 313, "magnetic_order": "none"}, "notes_on_the_results": {"notes": ["The Born charges, as means over directions and each element's atoms, are 1.25 for Rb, 0.56 for Ag, 2.82 for Cd, −0.08 for C and −0.88 for N. A line's dipole needn't follow from the mean Born charges, since their principal values run from 0.01 to 0.87 for Ag, from −0.55 to 0.63 for C and from −1.64 to −0.43 for N."]}, "run_times": {"this_property": ["r²SCAN DFPT Γ-point phonons, permittivity and Born charges with their ground state (17 atoms, 4×4×4 k-mesh, further k-points of its own for the field's response): 64 s on 16 vCPUs (Intel Xeon)."]}}